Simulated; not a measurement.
{"formula": "FeIr2Zn", "space_group": "P4/mmm", "property": "magnetic ground state among collinear orders", "method": {"name": "r²SCAN", "program": "dft", "known_error": "On metals of V to Ni other than oxides and halides in our tests, it told rightly whether a magnet has a net moment or is an antiferromagnet in 82 of 96, made strong magnets' net moments 14% too large on average, and gave moments to 13 of 22 that have no magnetic order. Its competing phases and elements may have used any of our builds. Put on one zero, their energies agreed within 0.13 meV per atom in nine of ten, but about one magnetic run in fifty ended in another state."}, "notes": ["The moments are spins alone, and a site's is that within a sphere whose radius is about 0.4 of its atom's shortest bond.", "The values with spin–orbit coupling rest on a further run, with no atom moved and the spins started along c. All the others leave it out.", "The polarisation is averaged over about 0.1 eV.", "Moments that are too large can reverse the polarisation's sign, as they do in iron.", "r²SCAN puts the magnetic metals Cr, Fe and Co too low in energy beside many of their compounds, so one that has been made can seem unstable, most of all where that element is among its competing phases.", "In our tests r²SCAN made most magnetic metals' net moments too large, a few by over half. A weak moment can be several times too large, and even a large one may not be real."], "caution": "Some of these results are doubtful; see the notes after them.", "structure": {"cell": {"a": 3.01, "c": 5.965}, "sites": [["Fe", "1a", 0, 0, 0], ["Ir", "2h", 0.5, 0.5, 0.2454], ["Zn", "1b", 0, 0, 0.5]], "relaxed_in": "r²SCAN", "starting_structure": "a calculated one from the Alexandria database"}, "values": {"magnetic_order": "ferromagnetic", "kind_of_order_is_decided_in_this_method": true, "net_moment_μB_per_formula_unit": 4.44, "magnetisation_T": 0.96, "site_moments_μB": {"Fe": 3.42, "Ir": 0.54}, "spin_polarisation_at_fermi_level_percent": 46, "with_spin_orbit": {"sizes_of_spin_moments_μB": {"Fe": 3.39, "Ir": 0.52}, "net_spin_moment_μB_per_formula_unit": 4.38}, "without_it_on_the_same_k_points": {"sizes_of_spin_moments_μB": {"Fe": 3.42, "Ir": 0.54}, "net_spin_moment_μB_per_formula_unit": 4.44}, "list_of_orders": [{"order": "parallel spins", "energy_meV_per_magnetic_atom": 0}, {"order": "spins opposed in none of the Fe–Fe pairs at 3.01 Å, none at 4.26 Å and half at 5.97 Å", "energy_meV_per_magnetic_atom": 22}, {"order": "spins opposed in none of the Fe–Fe pairs at 3.01 Å, none at 4.26 Å and all at 5.97 Å", "energy_meV_per_magnetic_atom": 67}, {"order": "spins opposed in half of the Fe–Fe pairs at 3.01 Å, half at 4.26 Å and all at 5.97 Å", "energy_meV_per_magnetic_atom": 107}, {"order": "spins opposed in all of the Fe–Fe pairs at 3.01 Å, none at 4.26 Å and none at 5.97 Å", "energy_meV_per_magnetic_atom": 130}]}, "ground_state": {"method": "r²SCAN", "program": "dft", "energy_above_hull_meV_per_atom": 10}, "notes_on_the_results": {"notes": ["By their coarse meshes of k-points, the list's energies can be several meV off.", "The crystal's relaxation moved far from the starting structure.", "The crystal lies 10 meV per atom above another structure of this formula, one built by analogy with a form of FeRh₂Zn, in space group Fm-3m.", "This is the lowest state found from 14 collinear starts. The list's distances and energies, per Fe, are from rougher runs with fewer k-points, on the structure relaxed from parallel spins. With the two compared states relaxed and with the full k-points, the best other state lies 21 meV per Fe higher. The best other state turns over less often than the simplest orders do, as with two layers up and two down, or unevenly, as with one spin in four. Against parallel spins, the lowest of the simplest lies at +66 meV per Fe with the full k-points. The list leaves out further states, from +122 up."]}}